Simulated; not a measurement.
{"formula": "Sr2Ag2SbP", "space_group": "P-6m2", "property": "phonon spectrum", "method": {"name": "harmonic phonons by finite displacements in r²SCAN+rVV10", "program": "The DFT code for the forces and phonopy 4.13 for the interpolation, with our own scripts for the force constants and sums", "known_error": "In our tests on crystals that r²SCAN makes metals without moments, the entropy at 298 K was typically 2% from the measured one and at worst 13% too low (13 crystals), the highest optical frequency at Γ, without any longitudinal shift, typically 4% and at worst 14% (14), and the zone's boundary wasn't tested."}, "notes": ["The force constants are from frozen waves at 4 distinct wavevectors, on a superlattice that is at least 9 Å across.", "The electrons are smeared by 0.15 eV, which weakens any anomaly that comes from the Fermi surface.", "On a superlattice under 10 Å across the displacements may be off by 5% or more, since it has few of the long waves on which they rest.", "The sums over the modes are given whether or not the crystal survives to each temperature, and leave out anharmonicity, thermal expansion and the electrons' part.", "The k-points can move a metal's low modes far: in our tests a denser mesh raised one by half in one metal, and made a large imaginary one real in another.", "An instability that the Fermi surface causes between the calculated wavevectors could be missed, as could a weak one to a uniform strain.", "The Debye temperature is that of a Debye spectrum with the same mean frequency, and can lie far from the usual one, which rests on the sound waves.", "The dispersion's lines are in the reciprocal axes of the conventional cell, and run from Γ up to the wave that doubles the primitive cell. A point with * is interpolated, which is least sure for the lowest branches, and can make a real mode imaginary. On a superlattice under 10 Å across, a low mode with * can be off by half or more, as one was in our test of HfVGe.", "The values leave out spin–orbit coupling."], "caution": "Some of these results are doubtful; see the notes after them.", "structure": {"cell": {"a": 4.598, "c": 8.387}, "sites": [["Sr", "2g", 0, 0, 0.2377], ["Ag", "1c", "1/3", "2/3", 0], ["Ag", "1f", "2/3", "1/3", 0.5], ["Sb", "1d", "1/3", "2/3", 0.5], ["P", "1e", "2/3", "1/3", 0]], "relaxed_in": "r²SCAN+rVV10", "starting_structure": "a calculated one from the Open Quantum Materials Database"}, "values": {"has_imaginary_modes": false, "highest_frequency_cm-1": 243, "optical_frequencies_at_gamma_cm-1": [42, 67, 67, 74, 90, 90, 109, 109, 120, 146, 158, 182, 182, 196, 196], "frequencies_at_zone_boundary_cm-1": {"A": [38, 38, 47, 47, 47, 60, 65, 101, 101, 104, 104, 118, 158, 183, 183, 189, 196, 196], "M": [39, 55, 58, 64, 76, 81, 95, 101, 102, 118, 120, 127, 136, 140, 186, 205, 218, 243], "L": [53, 56, 59, 63, 64, 82, 94, 102, 103, 116, 118, 131, 135, 137, 185, 205, 219, 242]}, "dispersion_cm-1": {"(ζ, 0, 0)": {"ζ = 0": [0, 0, 0, 42, 67, 67, 74, 90, 90, 109, 109, 120, 146, 158, 182, 182, 196, 196], "ζ = 1/8*": [23, 24, 45, 47, 66, 67, 73, 91, 98, 107, 110, 118, 144, 154, 187, 191, 196, 197], "ζ = 1/4*": [41, 43, 50, 59, 66, 77, 92, 93, 104, 109, 113, 114, 141, 145, 192, 199, 202, 214], "ζ = 3/8*": [42, 52, 56, 65, 69, 81, 94, 103, 106, 114, 118, 124, 137, 137, 189, 203, 213, 235], "ζ = 1/2": [39, 55, 58, 64, 76, 81, 95, 101, 102, 118, 120, 127, 136, 140, 186, 205, 218, 243]}, "(ζ, ζ, 0)": {"ζ = 0": [0, 0, 0, 42, 67, 67, 74, 90, 90, 109, 109, 120, 146, 158, 182, 182, 196, 196], "ζ = 1/6*": [47, 48, 50, 59, 68, 77, 95, 100, 108, 111, 112, 115, 139, 141, 189, 203, 207, 220], "ζ = 1/4*": [43, 53, 60, 70, 72, 76, 101, 104, 109, 117, 117, 126, 136, 139, 178, 209, 224, 237], "ζ = 1/3*": [40, 53, 65, 73, 74, 77, 100, 106, 111, 117, 120, 125, 134, 149, 168, 212, 234, 238], "ζ = 1/2": [39, 55, 58, 64, 76, 81, 95, 101, 102, 118, 120, 127, 136, 140, 186, 205, 218, 243]}, "(0, 0, ζ)": {"ζ = 0": [0, 0, 0, 42, 67, 67, 74, 90, 90, 109, 109, 120, 146, 158, 182, 182, 196, 196], "ζ = 1/8*": [11, 11, 18, 45, 65, 65, 73, 92, 92, 108, 108, 121, 142, 166, 182, 182, 196, 196], "ζ = 1/4*": [22, 22, 34, 50, 60, 60, 72, 95, 95, 107, 107, 121, 146, 177, 183, 183, 196, 196], "ζ = 3/8*": [32, 32, 43, 52, 52, 56, 68, 99, 99, 105, 105, 119, 155, 183, 183, 186, 196, 196], "ζ = 1/2": [38, 38, 47, 47, 47, 60, 65, 101, 101, 104, 104, 118, 158, 183, 183, 189, 196, 196]}}, "density_of_states": {"bin_width_cm-1": 20, "percent_of_modes": [0, 1, 16, 14, 9, 21, 10, 4, 2, 7, 8, 5, 1]}, "mean_frequency_cm-1": 118, "mean_frequency_by_element_cm-1": {"Sr": 105, "Ag": 94, "Sb": 120, "P": 187}, "debye_temperature_of_the_mean_frequency_K": 226, "widest_gap_cm-1": 0, "zero_point_energy_meV_per_atom": 21.9, "vibrational_free_energy_meV_per_atom": {"50 K": 21, "100 K": 14, "200 K": -13, "298 K": -52, "600 K": -215, "1000 K": -490}, "vibrational_entropy_J_per_K_mol_atoms": {"50 K": 7.1, "100 K": 18.0, "200 K": 33.0, "298 K": 42.5, "600 K": 59.6, "1000 K": 72.3}, "isochoric_heat_capacity_J_per_K_mol_atoms": {"50 K": 11.8, "100 K": 19.4, "200 K": 23.2, "298 K": 24.1, "600 K": 24.7, "1000 K": 24.9}, "isochoric_specific_heat_at_298_K_J_per_g_K": 0.266, "mean_on_site_force_constant_N_per_m": {"Sr": 61, "Ag": 72, "Sb": 133, "P": 68}, "rms_displacement_along_one_axis_at_298_K_Å": {"Sr": 0.104, "Ag": 0.121, "Sb": 0.106, "P": 0.103}, "rms_displacement_along_one_axis_at_0_K_Å": {"Sr": 0.045, "Ag": 0.046, "Sb": 0.04, "P": 0.057}, "rms_displacement_by_axis_at_298_K_Å": {"Sr": {"c": 0.095, "perpendicular to c": 0.108}, "Ag": {"c": 0.146, "perpendicular to c": 0.106}, "Sb": {"c": 0.136, "perpendicular to c": 0.088}, "P": {"c": 0.122, "perpendicular to c": 0.091}}}, "ground_state": {"method": "r²SCAN+rVV10", "program": "dft", "energy_above_hull_meV_per_atom": 41, "magnetic_order": "none"}, "notes_on_the_results": {"notes": ["The zone's boundary is listed only where a wave doubles the cell. The softest mode there has 39% of its kinetic energy on Sb, 37% on Ag and 24% on Sr, and moves the atoms mostly perpendicular to c.", "The spectrum has no gap wider than 6 cm⁻¹.", "It's calculated as a metal, without LO–TO splitting, so if the real crystal has a gap, the top of each band of modes may be too low.", "The remaining notes are on the crystal's structure and ground state.", "The crystal's relaxation began in space group P3m1 with 6 atoms in the primitive cell, and ended within 0.03 Å of the higher symmetry of space group P-6m2.", "The ground state's bands, in r²SCAN+rVV10, touch or overlap only slightly, and that functional can close a real gap."]}, "run_times": {"this_property": ["r²SCAN+rVV10 single point (6 atoms, 864 k-points): 23 s on 4 vCPUs (AMD EPYC).", "r²SCAN+rVV10 single point, 25 runs: from 23 s (6 atoms, 864 k-points) to 2.2 min (12 atoms, 432 k-points) on 16 vCPUs, summing to 23 min.", "phonopy, phonon spectrum and thermal properties from given force constants (6 atoms): 1 s on 4 vCPUs (AMD EPYC).", "phonopy, phonon density of states from given force constants (6 atoms): 1 s on 4 vCPUs (AMD EPYC).", "phonopy, phonon dispersion from given force constants (6 atoms): 1 s on 4 vCPUs (AMD EPYC).", "Together these used 6.1 vCPU-hours."]}}